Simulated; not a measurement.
{"property": "adsorption energy beyond DFT", "adsorbate": "H2S", "adsorbate_name": "hydrogen sulfide", "adsorbate_formula": "H2S", "surface": "α-quartz SiO₂(10-10) with 7.6 vicinal silanols per nm²", "series": ["Adsorption of the hydrides of Si, P, S and Cl on α-quartz SiO₂(10-10) with 7.6 vicinal silanols per nm², changing the element", "Adsorption of H2S on hydroxylated SiO₂, changing its form and face"], "definition": "The energy of the slab with one adsorbate, less those of the relaxed clean slab and the free adsorbate, so that a negative one means binding. It has no zero-point, thermal or spin–orbit term.", "slab": "The slab was cut from the bulk crystal, with six planes of Si. Its lowest layers are held at the bulk's places, and their cut bonds are capped with OH. Its top was annealed with the learned potential PET-MAD-S 1.6, and r²SCAN+rVV10 then chose among several forms. Its cell has 30 Si, 70 O and 20 H, and one adsorbate on one side, which is 0.76 per nm².", "structures": "A value beyond DFT is from single points on r²SCAN+rVV10's lattice and structures, and not at its own minimum. The structure with the adsorbate is the lowest found in which it stays whole, from poses that learned potentials proposed. No atom of it is within bonding distance of the surface. It accepts 1 hydrogen bond.", "methods": {"RPA": "Exact exchange and the RPA's correlation on PBEsol's orbitals, with PAW, cutoffs of 570 eV for the orbitals and 200 eV for the response, and the DFT code's own corrections for that cutoff and for the mesh. It takes the whole slab, without spin, in a cell 22 Å high, with the Γ point, and the free adsorbate in a box. rSE adds renormalised single excitations.", "CCSD(T)-corrected": "The slab's value in RPA+rSE, plus CCSD(T)'s less RPA+rSE's on the slab's atoms that lie round the adsorbate, which are cut alike from the clean slab. With H on their 10 cut bonds they make a cluster of 3 separate pieces, H12O11Si5 and 2 × H2O. CCSD(T) is MP2, extrapolated from triple- and quadruple-zeta sets with half of the counterpoise correction, plus its difference from MP2 in the smaller set, with frozen cores, frozen natural orbitals and a tolerance of 1 meV. The sets are correlation-consistent, with diffuse functions on O and S. The cluster's RPA is extrapolated like its MP2, and its functionals take the larger set.", "the functionals": "Plane-wave PAW DFT, with a dipole correction and Gaussian smearing of 0.01 eV, extrapolated to none. r²SCAN+rVV10 relaxed the slabs at a cutoff of 570 eV with the Γ point. rev-vdW-DF2, RPBE-D3, HSE06-D3 and ωB97M-V are self-consistent single points on those structures, at 510 eV (570 for ωB97M-V). D3 is the dftd3 library's, with zero damping for RPBE and Becke–Johnson damping for HSE06. The free adsorbate is in a box, at Γ. The DFT code's cutoffs are the middle of a smooth edge, and its single points have its search for lower electronic states. The slab's runs have no spin, and that with the adsorbate was tested for a magnetic state."}, "known_errors": {"beyond DFT": "Against 14 measured energies of small molecules on hydroxylated silica, CCSD(T)-corrected erred by 0.43 eV (79%) on average, nearly all by binding too strongly, which missed our marks; r²SCAN+rVV10 erred by 0.51 eV (95%) in the same cases. All but one set a powder against the best site of one patch of glass, which is a hollow or a strained Si. In tests of convergence alone, a finer mesh or a higher response cutoff moved the RPA by 0.01 eV (1%) on average. A larger cluster moved the corrected value by 0.01 eV (1%). It also keeps the difference between RPA+rSE in plane waves and in Gaussians, which was 0.02 eV (2%) on average and 0.09 eV at most.", "the functionals": "Against 14 measured energies of small molecules on hydroxylated silica, r²SCAN+rVV10 failed our check. It missed them by 0.51 eV on average (95% of their mean), mostly binding too strongly, and changes between like cases by 0.30 eV (326%). The other methods' errors in the energies were 83% in rev-vdW-DF2, 78% in RPBE-D3, 101% in HSE06-D3 and 93% in ωB97M-V. All but one of those cases set a powder against the best site of a small patch of glass, which has deep hollows and strained Si. They leave out additions across a Si–O bond, by a rule made after the first results. On quartz, the one crystal, r²SCAN+rVV10's error was 5%. In 76 adsorptions of molecules on silicon and, less often, its oxide and nitride, mostly weak ones, the mean differences from our values corrected to CCSD(T) were 8% (0.05 eV) for r²SCAN+rVV10, 10% for rev-vdW-DF2, 12% for ωB97M-V, 15% for RPBE-D3 and 17% for HSE06-D3. In 70 random cases, two searches that were at least as thorough as this one differed by over 0.05 eV in five (by up to 1.2 eV, or about 50%), and in a sixth only one of them found a minimum with the molecule whole. So a lower structure is missed in a few per cent or more. In 25 cases, 1.3 to 2 times the area moved the energy by 0.02 eV on average (1%), and 0.19 at most. In 27 cases on nine crystalline faces, a slab half as thick again moved it by 0.01 eV on average (1%) and 0.08 at most, but on rutile TiO₂(110) the thickness moved it by up to 0.3 eV (12%)."}, "adsorption_energy_eV": {"CCSD(T)-corrected": -0.34, "RPA+rSE": -0.35, "RPA": -0.26, "r²SCAN+rVV10": -0.38, "rev-vdW-DF2": -0.34, "RPBE-D3": -0.34, "HSE06-D3": -0.4, "ωB97M-V": -0.35}, "agreement": "All the methods agree on the sign.", "by_how_much_each_binds_more_than_that_CCSD(T)_value_percent": {"RPA+rSE": 3, "RPA": -24, "r²SCAN+rVV10": 12, "rev-vdW-DF2": 0, "RPBE-D3": 0, "HSE06-D3": 18, "ωB97M-V": 3}, "parts_of_RPA+rSE_eV": {"without_correlation": 0.22, "RPA_correlation": -0.48, "single_excitations": -0.09}, "the_cluster": {"adsorption_energy_on_it_alone_eV": {"r²SCAN+rVV10": -0.21, "ωB97M-V": -0.18, "Hartree–Fock": 0.14, "MP2": -0.2, "RPA": -0.12, "RPA+rSE": -0.19, "CCSD(T)": -0.18}, "the_slab's_CCSD(T)_value_with_r²SCAN+rVV10_in_place_of_RPA+rSE_eV": -0.34, "whole_counterpoise_correction_of_extrapolated_MP2_eV": 0.006, "largest_T1_diagnostic": 0.012, "structure": {"about": "In Å, with z along the outward normal. The cluster's last 10 H are its caps.", "adsorbate": ["S 0.00 0.00 0.00", "H -1.13 0.25 -0.68", "H 0.53 1.19 -0.33"], "cluster": ["Si -0.18 -1.66 -5.63", "O 1.17 -1.11 -4.94", "O -1.40 -1.77 -4.59", "O -0.77 1.35 -3.64", "O 3.53 -0.97 -3.76", "Si -2.35 1.62 -3.55", "Si 1.94 -0.74 -3.57", "Si -1.98 -2.70 -3.39", "Si 0.69 2.02 -3.38", "O -2.54 3.18 -3.19", "O -0.96 -3.92 -3.10", "O 1.74 0.81 -3.18", "O -2.95 0.70 -2.34", "O 1.39 -1.69 -2.36", "O 3.94 3.00 -2.32", "H -3.89 0.80 -2.09", "H 0.92 -1.23 -1.63", "H 3.01 3.07 -2.07", "O -2.13 -1.86 -2.03", "O 0.82 2.89 -2.02", "O 2.45 -4.13 -2.04", "H -2.50 -0.97 -2.10", "H 0.39 3.78 -2.02", "H 2.02 -3.25 -2.05", "H -0.58 -0.73 -6.72", "H 0.10 -3.01 -6.18", "H 4.38 -0.59 -3.55", "H -3.02 1.29 -4.84", "H -3.26 -3.33 -3.80", "H 1.11 2.85 -4.53", "H -3.16 3.90 -3.31", "H -0.82 -4.84 -3.34", "H 4.26 3.57 -3.03", "H 2.37 -4.67 -2.84"]}}, "run_times": ["r²SCAN+rVV10 and ωB97M-V on capped clusters or the free adsorbate, in a quadruple-zeta basis, in the DFT code (37 atoms): 11 s on one H100.", "r²SCAN+rVV10 and ωB97M-V on capped clusters or the free adsorbate, in a quadruple-zeta basis, in the DFT code (3 atoms): 3 s on 16 vCPUs (AMD EPYC).", "MP2 on capped clusters or the adsorbate, in triple- and quadruple-zeta bases, in the DFT code (37 atoms): 85 s on one H100.", "MP2 on capped clusters or the adsorbate, in triple- and quadruple-zeta bases, in the DFT code (3 atoms): 4 s on 16 vCPUs (AMD EPYC).", "the RPA on PBEsol's orbitals, for capped clusters or the adsorbate, in triple- and quadruple-zeta bases, in the DFT code (34 atoms): 88 s on one H100.", "the RPA on PBEsol's orbitals, for capped clusters or the adsorbate, in triple- and quadruple-zeta bases, in the DFT code (3 atoms): 4 s on 16 vCPUs (AMD EPYC).", "CCSD(T) on capped clusters or the free adsorbate, in a triple-zeta basis, in the DFT code (37 atoms): 33 s on one H100.", "CCSD(T) on capped clusters or the free adsorbate, in a triple-zeta basis, in the DFT code (3 atoms): 2 s on 16 vCPUs (AMD EPYC).", "the RPA on PBEsol's orbitals, in the DFT code, 2 runs (120 to 123 atoms): 53 to 67 s each on one H100.", "the RPA on PBEsol's orbitals, in the DFT code (3 atoms): 19 s on one H200."]}